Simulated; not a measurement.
{"formula": "Ba3SrMg4F16", "space_group": "Cm", "property": "Raman spectrum", "method": {"name": "harmonic modes at Γ, from force constants, Born charges and Raman tensors by perturbation theory in r²SCAN, with Placzek's formula for a powder's areas at 532 nm and 300 K, off resonance", "program": "The DFT code, with our own scripts for the modes, their symmetries and their areas", "known_error": "In our tests on 40 insulators, half of 110 measured Raman lines were met within 1.4%, and nine in ten within 7%; the line of largest area was the one that is measured strongest in 8 of 10 crystals (whose spectra we took from memory), and no efficiency was set against a measured one."}, "notes": ["Strongest means of largest area. Widths aren't calculated, and a narrow line may stand taller.", "Only a few kinds of bond are examined in naming a mode's motion, so it may also stretch others.", "Stability away from Γ wasn't calculated.", "The remaining notes are on the crystal's structure and ground state.", "The gap of a halide in r²SCAN is typically 25 to 35% too narrow, by our tests."], "values": {"lines_allowed_by_symmetry": 69, "strongest_line_cm-1": 266, "strongest_line_percent_of_area": 14, "strongest_line_efficiency_1e-9_per_cm_per_sr": 3.1, "total_efficiency_1e-9_per_cm_per_sr": 21, "lines": [{"frequency_cm-1": 45, "symmetry": "A′", "area_percent_of_strongest": null, "kinetic_energy_and_motion": "Ba 64%, F 31%"}, {"frequency_cm-1": 62, "symmetry": "A′", "area_percent_of_strongest": 8, "kinetic_energy_and_motion": "Ba 72%, F 19%"}, {"frequency_cm-1": 66, "symmetry": "A′", "area_percent_of_strongest": 4, "kinetic_energy_and_motion": "Ba 64%, Sr 24%"}, {"frequency_cm-1": 82, "symmetry": "A′", "area_percent_of_strongest": 16, "kinetic_energy_and_motion": "Ba 38%, F 32%, Sr 24%"}, {"frequency_cm-1": 82, "symmetry": "A″", "area_percent_of_strongest": 2, "kinetic_energy_and_motion": "Ba 75%"}, {"frequency_cm-1": 83, "symmetry": "A″", "area_percent_of_strongest": 5, "kinetic_energy_and_motion": "Ba 84%"}, {"frequency_cm-1": 88, "symmetry": "A″", "area_percent_of_strongest": 14, "kinetic_energy_and_motion": "Sr 55%, Ba 28%"}, {"frequency_cm-1": 93, "symmetry": "A′", "area_percent_of_strongest": 12, "kinetic_energy_and_motion": "F 51%, Ba 29%"}, {"frequency_cm-1": 97, "symmetry": "A′", "area_percent_of_strongest": 8, "kinetic_energy_and_motion": "F 61%, Sr 16%"}, {"frequency_cm-1": 102, "symmetry": "A′", "area_percent_of_strongest": 53, "kinetic_energy_and_motion": "F 67%"}, {"frequency_cm-1": 112, "symmetry": "A′", "area_percent_of_strongest": 13, "kinetic_energy_and_motion": "F 56%, Ba 28%"}, {"frequency_cm-1": 120, "symmetry": "A″", "area_percent_of_strongest": 3, "kinetic_energy_and_motion": "F 66%, Ba 18%, Mg 17%"}, {"frequency_cm-1": 124, "symmetry": "A′", "area_percent_of_strongest": 3, "kinetic_energy_and_motion": "Ba 48%, F 42%"}, {"frequency_cm-1": 129, "symmetry": "A′", "area_percent_of_strongest": 8, "kinetic_energy_and_motion": "F 58%, Ba 19%, Sr 15%"}, {"frequency_cm-1": 142, "symmetry": "A″", "area_percent_of_strongest": 6, "kinetic_energy_and_motion": "F 57%, Mg 23%"}, {"frequency_cm-1": 147, "symmetry": "A″", "area_percent_of_strongest": 2, "kinetic_energy_and_motion": "F 65%, Mg 31%"}, {"frequency_cm-1": 154, "symmetry": "A′", "area_percent_of_strongest": 6, "kinetic_energy_and_motion": "F 60%, Ba 21%, Sr 15%"}, {"frequency_cm-1": 161, "symmetry": "A′", "area_percent_of_strongest": 24, "kinetic_energy_and_motion": "F 68%, Ba 16%"}, {"frequency_cm-1": 162, "symmetry": "A′", "area_percent_of_strongest": 20, "kinetic_energy_and_motion": "F 67%, Ba 22%"}, {"frequency_cm-1": 164, "symmetry": "A′", "area_percent_of_strongest": 7, "kinetic_energy_and_motion": "F 79%"}, {"frequency_cm-1": 177, "symmetry": "A′", "area_percent_of_strongest": 22, "kinetic_energy_and_motion": "F 93%"}, {"frequency_cm-1": 187, "symmetry": "A′", "area_percent_of_strongest": 2, "kinetic_energy_and_motion": "F 79%"}, {"frequency_cm-1": 189, "symmetry": "A′", "area_percent_of_strongest": 5, "kinetic_energy_and_motion": "F 87%"}, {"frequency_cm-1": 191, "symmetry": "A″", "area_percent_of_strongest": 22, "kinetic_energy_and_motion": "F 51%, Mg 41%"}, {"frequency_cm-1": 192, "symmetry": "A′", "area_percent_of_strongest": 2, "kinetic_energy_and_motion": "F 88%"}, {"frequency_cm-1": 199, "symmetry": "A″", "area_percent_of_strongest": 23, "kinetic_energy_and_motion": "F 85%"}, {"frequency_cm-1": 208, "symmetry": "A′", "area_percent_of_strongest": 27, "kinetic_energy_and_motion": "F 89%"}, {"frequency_cm-1": 214, "symmetry": "A′", "area_percent_of_strongest": 14, "kinetic_energy_and_motion": "F 90%"}, {"frequency_cm-1": 215, "symmetry": "A″", "area_percent_of_strongest": 8, "kinetic_energy_and_motion": "F 88%"}, {"frequency_cm-1": 217, "symmetry": "A″", "area_percent_of_strongest": 7, "kinetic_energy_and_motion": "F 92%"}, {"frequency_cm-1": 224, "symmetry": "A″", "area_percent_of_strongest": 2, "kinetic_energy_and_motion": "F 90%"}, {"frequency_cm-1": 229, "symmetry": "A″", "area_percent_of_strongest": 4, "kinetic_energy_and_motion": "F 92%"}, {"frequency_cm-1": 231, "symmetry": "A′", "area_percent_of_strongest": 4, "kinetic_energy_and_motion": "F 89%"}, {"frequency_cm-1": 236, "symmetry": "A′", "area_percent_of_strongest": 4, "kinetic_energy_and_motion": "F 87%"}, {"frequency_cm-1": 239, "symmetry": "A″", "area_percent_of_strongest": 3, "kinetic_energy_and_motion": "F 80%"}, {"frequency_cm-1": 245, "symmetry": "A″", "area_percent_of_strongest": "<1", "kinetic_energy_and_motion": "F 69%, Mg 26%"}, {"frequency_cm-1": 260, "symmetry": "A′", "area_percent_of_strongest": 31, "kinetic_energy_and_motion": "F 87%"}, {"frequency_cm-1": 265, "symmetry": "A′", "area_percent_of_strongest": "<1", "kinetic_energy_and_motion": "F 79%, Mg 17%"}, {"frequency_cm-1": 266, "symmetry": "A″", "area_percent_of_strongest": 100, "kinetic_energy_and_motion": "F 86%"}, {"frequency_cm-1": 266, "symmetry": "A′", "area_percent_of_strongest": 11, "kinetic_energy_and_motion": "F 82%, Mg 15%"}, {"frequency_cm-1": 274, "symmetry": "A″", "area_percent_of_strongest": 5, "kinetic_energy_and_motion": "F 52%, Mg 47%"}, {"frequency_cm-1": 281, "symmetry": "A″", "area_percent_of_strongest": 11, "kinetic_energy_and_motion": "F 71%, Mg 28%"}, {"frequency_cm-1": 290, "symmetry": "A″", "area_percent_of_strongest": 24, "kinetic_energy_and_motion": "F 82%, Mg 16%"}, {"frequency_cm-1": 293, "symmetry": "A″", "area_percent_of_strongest": 2, "kinetic_energy_and_motion": "F 79%, Mg 20%"}, {"frequency_cm-1": 296, "symmetry": "A′", "area_percent_of_strongest": 8, "kinetic_energy_and_motion": "F 87%"}, {"frequency_cm-1": 305, "symmetry": "A′", "area_percent_of_strongest": 5, "kinetic_energy_and_motion": "F 81%, Mg 16%"}, {"frequency_cm-1": 307, "symmetry": "A′", "area_percent_of_strongest": 10, "kinetic_energy_and_motion": "F 81%, Mg 17%"}, {"frequency_cm-1": 309, "symmetry": "A′", "area_percent_of_strongest": 20, "kinetic_energy_and_motion": "F 86%"}, {"frequency_cm-1": 313, "symmetry": "A′", "area_percent_of_strongest": 17, "kinetic_energy_and_motion": "F 83%, Mg 16%"}, {"frequency_cm-1": 334, "symmetry": "A′", "area_percent_of_strongest": 23, "kinetic_energy_and_motion": "F 81%, Mg 17%"}, {"frequency_cm-1": 342, "symmetry": "A′", "area_percent_of_strongest": 15, "kinetic_energy_and_motion": "F 85%"}, {"frequency_cm-1": 347, "symmetry": "A′", "area_percent_of_strongest": 1, "kinetic_energy_and_motion": "F 90%"}, {"frequency_cm-1": 353, "symmetry": "A′", "area_percent_of_strongest": 4, "kinetic_energy_and_motion": "F 72%, Mg 27%"}, {"frequency_cm-1": 364, "symmetry": "A′", "area_percent_of_strongest": 6, "kinetic_energy_and_motion": "F 86%"}, {"frequency_cm-1": 391, "symmetry": "A″", "area_percent_of_strongest": "<1", "kinetic_energy_and_motion": "F 78%, Mg 22%; stretches Mg–F"}, {"frequency_cm-1": 395, "symmetry": "A″", "area_percent_of_strongest": "<1", "kinetic_energy_and_motion": "F 81%, Mg 19%; stretches Mg–F"}, {"frequency_cm-1": 396, "symmetry": "A″", "area_percent_of_strongest": "<1", "kinetic_energy_and_motion": "F 80%, Mg 20%; stretches Mg–F"}, {"frequency_cm-1": 400, "symmetry": "A″", "area_percent_of_strongest": 1, "kinetic_energy_and_motion": "F 82%, Mg 18%; stretches Mg–F"}, {"frequency_cm-1": 408, "symmetry": "A′", "area_percent_of_strongest": "<1", "kinetic_energy_and_motion": "F 78%, Mg 20%; stretches Mg–F"}, {"frequency_cm-1": 416, "symmetry": "A′", "area_percent_of_strongest": "<1", "kinetic_energy_and_motion": "F 81%, Mg 18%; stretches Mg–F"}, {"frequency_cm-1": 426, "symmetry": "A′", "area_percent_of_strongest": 4, "kinetic_energy_and_motion": "F 78%, Mg 22%; stretches Mg–F"}, {"frequency_cm-1": 456, "symmetry": "A′", "area_percent_of_strongest": 3, "kinetic_energy_and_motion": "Mg 53%, F 47%; stretches Mg–F"}, {"frequency_cm-1": 473, "symmetry": "A′", "area_percent_of_strongest": 3, "kinetic_energy_and_motion": "Mg 52%, F 48%; stretches Mg–F"}, {"frequency_cm-1": 484, "symmetry": "A′", "area_percent_of_strongest": 6, "kinetic_energy_and_motion": "F 54%, Mg 45%; stretches Mg–F"}, {"frequency_cm-1": 488, "symmetry": "A′", "area_percent_of_strongest": 15, "kinetic_energy_and_motion": "Mg 54%, F 45%; stretches Mg–F"}, {"frequency_cm-1": 511, "symmetry": "A′", "area_percent_of_strongest": 3, "kinetic_energy_and_motion": "F 57%, Mg 43%; stretches Mg–F"}, {"frequency_cm-1": 515, "symmetry": "A′", "area_percent_of_strongest": 2, "kinetic_energy_and_motion": "F 53%, Mg 47%; stretches Mg–F"}, {"frequency_cm-1": 537, "symmetry": "A′", "area_percent_of_strongest": "<1", "kinetic_energy_and_motion": "F 53%, Mg 47%; stretches Mg–F"}, {"frequency_cm-1": 547, "symmetry": "A′", "area_percent_of_strongest": "<1", "kinetic_energy_and_motion": "F 52%, Mg 47%; stretches Mg–F"}], "optical_modes_by_where_symmetry_allows_them": {"Raman and infrared": "46A′ + 23A″"}, "mean_electronic_permittivity": 2.19}, "structure": {"cell": {"a": 18.437, "b": 4.078, "c": 11.54, "beta": 128.23}, "sites": [["Ba", "2a", 0, 0, 0], ["Ba", "2a", 0.0045, 0, 0.5017], ["Ba", "2a", 0.2978, 0, 0.0508], ["Sr", "2a", 0.3107, 0, 0.5657], ["Mg", "2a", 0.5651, 0, 0.7959], ["Mg", "2a", 0.5645, 0, 0.2948], ["Mg", "2a", 0.7357, 0, 0.2246], ["Mg", "2a", 0.7368, 0, 0.7118], ["F", "2a", 0.0662, 0, 0.2939], ["F", "2a", 0.0724, 0, 0.7984], ["F", "2a", 0.2303, 0, 0.212], ["F", "2a", 0.2334, 0, 0.6995], ["F", "2a", 0.4524, 0, 0.5863], ["F", "2a", 0.4513, 0, 0.0855], ["F", "2a", 0.4791, 0, 0.8396], ["F", "2a", 0.482, 0, 0.3459], ["F", "2a", 0.6193, 0, 0.1908], ["F", "2a", 0.6258, 0, 0.6991], ["F", "2a", 0.6745, 0, 0.0031], ["F", "2a", 0.676, 0, 0.4977], ["F", "2a", 0.8095, 0, 0.4383], ["F", "2a", 0.8153, 0, 0.9257], ["F", "2a", 0.846, 0, 0.2355], ["F", "2a", 0.8474, 0, 0.7217]], "relaxed_in": "r²SCAN", "starting_structure": "a calculated one from the Materials Project"}, "ground_state": {"method": "r²SCAN", "program": "dft", "energy_above_hull_meV_per_atom": 14, "magnetic_order": "none"}, "notes_on_the_results": {"notes": ["Its lines under 50 cm⁻¹ aren't counted among the strongest, in the shares or in the efficiencies. They lie close to the laser's own line, and their areas go nearly as the inverse square of an unsure frequency. As calculated, and in percent of the strongest line above 50 cm⁻¹, the area is 12 at 45 cm⁻¹.", "In the vibration at 266 cm⁻¹, with the largest move of an atom taken as 0.1 Å, the first-order changes of length include −0.04 to +0.04 Å for Mg–F (1.93 to 2.06 Å long, and changing most at 2.04), −0.09 to +0.09 Å for Sr–F (2.47 to 2.92 Å long, and changing most at 2.51) and −0.08 to +0.08 Å for Ba–F (2.58 to 2.97 Å long, and changing most at 2.65).", "For the three strongest lines above 50 cm⁻¹, the sites with at least 15% of the kinetic energy are: F6 (18%), F13 (18%) and F14 (16%) in the A″ line at 266 cm⁻¹; none in the A′ line at 102 cm⁻¹; none in the A′ line at 260 cm⁻¹. An element's sites are numbered in the structure's order.", "Polar modes are given at their transverse frequencies, with only the Raman area that is scattered within about 15 cm⁻¹ of those. Their longitudinal and oblique waves scatter at other frequencies, up to 577 cm⁻¹, and are left out of the lines, the total and the shares."]}, "run_times": {"this_property": ["r²SCAN DFPT Γ-point phonons, permittivity and Born charges with their ground state (24 atoms, 24 k-points, further k-points of its own for the field's response): 56 s on 16 vCPUs (AMD EPYC).", "r²SCAN DFPT Raman tensors and χ⁽²⁾ with their ground state (24 atoms, 32 k-points, 50-point k-mesh for the density and further k-points of its own for the field's response): 48 s on 16 vCPUs (AMD EPYC).", "Together these used 28 vCPU-minutes."]}}